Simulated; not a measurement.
{"formula": "Sr2Pd3SnAs4", "space_group": "P-4m2", "property": "plasma frequency and Fermi velocity", "method": {"name": "r²SCAN", "program": "The DFT code and BoltzTraP2 26.3.1", "known_error": "In our tests on 28 metals, its plasma frequencies missed the measured ones by 13% in the median and were mostly too high, most of all in the magnets Fe and FeSn, at 1.7 and 2.6 times the measured."}, "notes": ["BoltzTraP2 interpolated the bands from 605 irreducible k-points. The sums over the Fermi surface are at 300 K, without spin–orbit coupling. The plasma frequency is Drude's, unscreened. All electrons are taken to have one mean free path λ, which isn't calculated. Correlations that make electrons heavier are left out."], "structure": {"cell": {"a": 4.538, "c": 10.453}, "sites": [["Sr", "2g", 0, 0.5, 0.2677], ["Pd", "1a", 0, 0, 0], ["Pd", "2g", 0, 0.5, 0.6105], ["Sn", "1b", 0.5, 0.5, 0], ["As", "1c", 0.5, 0.5, 0.5], ["As", "1d", 0, 0, 0.5], ["As", "2g", 0, 0.5, 0.8498]], "relaxed_in": "r²SCAN", "starting_structure": "a calculated one from the Alexandria database"}, "values": {"plasma_frequency_eV": 3.3, "rms_fermi_velocity_1e5_m_per_s": 5.17, "resistivity_times_mean_free_path_1e-16_ohm_m2": 25.2, "lowest_plasma_frequency_eV": 1.7, "highest_plasma_frequency_eV": 3.87, "resistivity_times_mean_free_path_along_best_axis_1e-16_ohm_m2": 19.1, "resistivity_times_mean_free_path_along_worst_axis_1e-16_ohm_m2": 71.1}, "ground_state": {"method": "r²SCAN", "program": "dft", "energy_above_hull_meV_per_atom": 107, "magnetic_order": "none"}, "notes_on_the_results": {"notes": ["The plasma frequency is 3.87 eV in the ab plane and 1.70 along c, with a root mean square of 3.30. On their own k-mesh, these sums have 0.34 states per eV and atom at the Fermi level.", "The resistivity times λ is 19.1 × 10⁻¹⁶ Ω m² in the ab plane and 71.1 along c, with a harmonic mean of 25.2."]}, "run_times": {"this_property": ["r²SCAN single point with band energies (10 atoms, 196 k-points, bands at 50 k-points): 51 s on 4 vCPUs (Intel Xeon).", "r²SCAN single point with band energies, 6 runs (10 atoms, 196 k-points): from 18 s (bands at 320 k-points) to 59 s (bands at 605 k-points) on 16 vCPUs, summing to 3.3 min.", "BoltzTraP2, band interpolation and Boltzmann transport, 4 runs (10 atoms, 6 bands): from 3 s (105 irreducible k-points) to 8 s (605 irreducible k-points) on 4 vCPUs (AMD EPYC), summing to 21 s.", "Together these used 58 vCPU-minutes."]}}